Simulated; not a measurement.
{"formula": "Sr8TlIn2", "space_group": "C2/m", "property": "electric field gradients and quadrupole couplings", "method": {"name": "r²SCAN", "program": "dft", "known_error": "In our tests on 74 crystals, none a known magnet or with a U, 83 quadrupole couplings lay typically 10% from the measured ones, but small ones can be far off, and in four salts with nearly degenerate d orbitals Fe's Mössbauer splittings were mostly 1.6 to 3 times too large."}, "notes": ["The gradients are for atoms at rest. Vzz is the tensor's principal value of largest size. A coupling is the size of eQVzz/h, for the isotope's tabulated quadrupole moment Q (Stone, IAEA, INDC(NDS)-0833, 2021). A site's number counts its element's sites in the structure's order.", "Spin–orbit coupling is left out, which can move the gradients at and beside Tl and In. In our tests it moved some heavy elements' by next to nothing, and Bi's in Bi₂Se₃ by over half.", "We haven't compared a gradient at Tl with measurement, so the known error doesn't cover it.", "The gradients are those of the magnetic state, whose order, uneven filling of the orbitals or slight distortion can give a site a gradient or an asymmetry that the structure's symmetry forbids. Where it makes a site's atoms differ, the largest is given. An NQR line leaves out the hyperfine field of that order, which would split it."], "caution": "Some of these results are doubtful; see the notes after them.", "values": {"sites": {"Sr1": {"Vzz_1e21_V_per_m2": 4.4, "asymmetry": 0.44, "isotope": "87Sr", "quadrupole_coupling_size_MHz": 32.5, "highest_NQR_line_MHz": 5.33}, "Sr2": {"Vzz_1e21_V_per_m2": -1.66, "asymmetry": 0.36, "isotope": "87Sr", "quadrupole_coupling_size_MHz": 12.2, "highest_NQR_line_MHz": 2.02}, "Sr3": {"Vzz_1e21_V_per_m2": 1.85, "asymmetry": 0.85, "isotope": "87Sr", "quadrupole_coupling_size_MHz": 13.6, "highest_NQR_line_MHz": 2.14}, "Sr4": {"Vzz_1e21_V_per_m2": 3.98, "asymmetry": 0.43, "isotope": "87Sr", "quadrupole_coupling_size_MHz": 29.3, "highest_NQR_line_MHz": 4.81}, "Tl": {"Vzz_1e21_V_per_m2": 11.3, "asymmetry": 0.17}, "In": {"Vzz_1e21_V_per_m2": -7.39, "asymmetry": 0.67, "Vzz_axis": "along b", "isotope": "115In", "quadrupole_coupling_size_MHz": 138, "highest_NQR_line_MHz": 22.1}}}, "structure": {"cell": {"a": 20.459, "b": 5.826, "c": 8.103, "beta": 109.61}, "sites": [["Sr", "4i", 0.0976, 0, 0.4445], ["Sr", "4i", 0.1659, 0, 0.9577], ["Sr", "4i", 0.2967, 0, 0.6959], ["Sr", "4i", 0.4721, 0, 0.2109], ["Tl", "2a", 0, 0, 0], ["In", "4i", 0.3191, 0, 0.3017]], "relaxed_in": "r²SCAN", "starting_structure": "a calculated one from the Alexandria database"}, "ground_state": {"method": "r²SCAN", "program": "dft", "energy_above_hull_meV_per_atom": 0, "magnetic_order": "ferromagnetic", "kind_of_order_is_decided_in_this_method": false}, "notes_on_the_results": {"notes": ["By Löwdin's projections, In's p orbital along the axis of Vzz holds 0.99 electrons, and the two across it 0.89 each on average. These counts move charge from anions to cations, so they compare only between sites with like neighbours, and to about 0.03 electron. In our tests an imbalance of under 0.2 electron followed the gradient poorly.", "At Sr1, Sr2, Sr3, Sr4 and Tl, a coarser mesh of k-points may change the gradient by up to a quarter, or by 0.04 × 10²¹ V/m² where it is small.", "Where the asymmetry is near 1, Vzz's sign and axis say little.", "The remaining notes are on the crystal's structure and ground state.", "The magnetic order is undecided, since a rougher run with opposed spins, which are slight within the atomic spheres, ended near or below parallel spins and wasn't followed up. DFT often gives a metal weak moments that the real one lacks, so this one's may not be real."]}, "run_times": {"this_property": ["r²SCAN single point with electric field gradients, 2 runs (11 atoms, spin-polarised): 79 s (200 k-points) and 3.2 min (450 k-points) on 16 vCPUs (Intel Xeon).", "r²SCAN single point (11 atoms, 200 k-points, spin-polarised): 2.0 min on 16 vCPUs (Intel Xeon).", "Together these used 1.7 vCPU-hours."]}}